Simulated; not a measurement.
{"material": "amorphous Si₇₇N₂₃ at 2.402 g/cm³", "nominal_atomic_percent": {"N": 23.0, "Si": 77.0}, "how_its_cells_were_made": "Learned potentials (NEPs) cooled 6 melts of about 100 atoms (starting temperature 2800 to 3200 K) at 4.9 to 5.5 K/ps, at the stated density. Of several coolings of each, the amorphous one of lowest energy was annealed by the learned potential PET-MAD. The amorphous ones were 5 from NEP89 and 1 from the NEP fitted to PBEsol. VASP, in r²SCAN+rVV10 without spin, then relaxed each glass's atoms at 0 K. Springs hindered gas molecules from forming while it was hot. The density is an input. So fast a quench leaves far more dangling bonds than a real film has, and the composition may really crystallise or unmix.", "cell": "Number 3 of 6. One cell's values scatter about the glass's.", "atoms_in_the_cell": {"N": 22, "Si": 75}, "structure": {"method": "A learned potential's quench, last relaxed in r²SCAN+rVV10 by our DFT code.", "cubic_cell_side_angstrom": 11.862, "positions_angstrom": {"N": [[4.2, 2.22, 9.13], [11.39, 9.72, 8.54], [9.31, 2.13, 1.24], [4.4, 11.39, 9.96], [11.68, 7.28, 5.47], [1.94, 5.24, 6.1], [2.38, 7.15, 4.04], [8.94, 0.88, 10.66], [9.74, 4.38, 11.36], [9.84, 2.82, 8.95], [5.61, 10.3, 0.49], [11.47, 0.55, 9.05], [3.48, 4.87, 8.09], [2.62, 1.02, 5.01], [4.02, 2.99, 6.26], [4.69, 5.8, 5.5], [11.39, 2.25, 11.29], [1.95, 1.71, 7.63], [2.04, 11.03, 8.4], [4.42, 0.22, 7.18], [2.0, 1.07, 10.41], [7.5, 0.44, 1.25]], "Si": [[3.87, 2.29, 4.63], [4.58, 8.97, 7.43], [11.45, 8.49, 4.18], [4.7, 10.84, 5.91], [10.36, 8.67, 9.53], [2.41, 7.99, 7.45], [10.17, 4.39, 9.64], [9.09, 2.88, 5.37], [9.16, 9.56, 11.32], [1.91, 1.5, 1.8], [3.78, 4.91, 2.33], [0.51, 5.2, 9.67], [3.77, 1.08, 10.46], [4.51, 9.12, 1.2], [6.26, 8.7, 9.12], [10.17, 6.35, 5.89], [3.73, 4.68, 6.42], [8.41, 8.04, 8.26], [4.09, 6.57, 3.98], [1.32, 0.68, 8.88], [10.74, 4.4, 4.69], [8.66, 2.42, 7.68], [6.5, 5.66, 5.82], [9.28, 0.74, 4.5], [2.62, 11.18, 4.94], [6.09, 4.75, 9.85], [8.4, 11.6, 7.71], [10.43, 1.55, 10.0], [2.53, 5.82, 0.65], [7.35, 4.06, 4.3], [2.16, 9.59, 1.3], [3.72, 1.8, 7.52], [0.01, 7.2, 10.81], [7.85, 7.56, 0.11], [1.99, 5.74, 7.98], [10.47, 3.21, 0.6], [5.26, 3.26, 1.64], [10.84, 4.81, 2.36], [6.75, 3.58, 11.73], [8.05, 11.32, 10.09], [1.25, 2.17, 11.53], [2.21, 4.21, 10.94], [1.29, 1.72, 6.02], [5.95, 11.63, 1.65], [5.85, 10.63, 10.62], [8.07, 1.65, 0.11], [9.12, 5.8, 8.09], [0.48, 10.6, 4.39], [4.18, 1.32, 0.96], [8.2, 10.52, 5.03], [1.06, 3.9, 5.2], [3.99, 3.94, 9.47], [5.56, 8.35, 3.22], [2.3, 3.39, 3.27], [7.22, 4.41, 7.78], [10.24, 10.56, 1.47], [9.07, 0.63, 2.12], [8.07, 7.73, 5.88], [9.39, 9.24, 3.32], [3.8, 10.94, 8.39], [1.54, 6.96, 5.54], [11.3, 0.27, 5.74], [10.74, 11.26, 7.91], [1.33, 7.87, 2.74], [6.08, 10.61, 3.94], [1.81, 8.72, 10.92], [1.25, 9.54, 8.78], [0.69, 11.25, 2.11], [8.48, 5.37, 2.59], [7.77, 7.64, 2.51], [0.31, 6.43, 1.22], [6.03, 2.19, 3.61], [8.38, 5.2, 0.26], [3.77, 7.53, 11.5], [5.87, 6.98, 10.62]]}}, "density": {"method": "It's an input.", "g_per_cm3": 2.4}, "pressure": {"method": "The static pressure at that density, in r²SCAN+rVV10 by our DFT code.", "known_error": "It was within 1.5 GPa of VASP's in 19 films. It depends on the quench, and isn't a prediction of a deposited film's stress.", "gpa": -2.5}, "thermal_conductivity": {"method": "Calculated by the harmonic theory of Allen and Feldman, in r²SCAN+rVV10 without spin, by our plane-wave PAW DFT code. That relaxed the cell's atoms again at its volume, to 0.003 eV/Å, and found its force constants by perturbation theory, at 500 eV and the k-point (¼, ¼, ¼). They were interpolated to 4×4×4 wavevectors, with the long-ranged forces of the Born charges. A mode's diffusivity sums its couplings to the others by the heat flux, and we gave that sum's delta function a Gaussian's standard deviation of 1.3 meV, which is four spacings of the lower half of the modes. The modes have Bose–Einstein statistics, and the structure is frozen at every temperature. Anharmonicity, the long free paths of sound waves, any electrons' heat and a film's interfaces are left out.", "known_error": "It failed its check, and can read far too low. For 17 films of silicon nitride, silicon and carbon at room temperature, it gave a median 0.7 of the measured value, and 0.4 to 1.0 for eight in ten. It told them apart no better than one constant does. Hydrogenated silicon came out at a third of the measured value, and a bulk diamond-like carbon at under a tenth. Three carbon films read 0.8 to 1.5 at room temperature, and 0.4 to 0.9 at 100 K.", "cautions": ["Some of these results are doubtful; see the notes after them."], "at_300_k_w_per_m_k": 0.775, "along_x_y_and_z_at_300_k_w_per_m_k": [0.796, 0.742, 0.788], "by_temperature_w_per_m_k": {"100 K": 0.425, "150 K": 0.583, "200 K": 0.679, "250 K": 0.737, "300 K": 0.775, "400 K": 0.819, "500 K": 0.842, "600 K": 0.855}, "notes_on_the_results": {"cautions": ["In this cell, halving or doubling the Gaussian changes the value at 100 K by 17%."]}}, "dielectric_response": {"method": "Perturbation theory in r²SCAN+rVV10 by our DFT code, on a shifted 2×2×2 mesh, with the ions' part from the harmonic modes at Γ. One soft mode can dominate that part in a cell.", "known_error": "These weren't checked against measurements, and defect levels in a quenched cell's gap can inflate them. In 16 cells the electronic constant was a median 7% above that of a method in VASP, and the static one 11%.", "electronic_dielectric_constant": 13.2, "static_dielectric_constant": 16.3, "mean_born_charges_e": {"N": -3.41, "Si": 1.0}}, "run_times": ["r²SCAN+rVV10 relaxation, perturbation theory with a field and Allen–Feldman sums in our DFT code (97 atoms): 809 s on 16 vCPUs (AMD EPYC)."]}